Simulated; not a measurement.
{"formula": "Sr4Ru3O10", "space_group": "Cmce", "property": "relaxed structure and formation energy", "method": {"name": "r²SCAN", "program": "dft", "known_error": "On oxides and halides in our tests, it missed measured formation enthalpies by 0.07 eV per atom and volumes by 1% on average. Its competing phases and elements may have used any of our builds. Put on one zero, their energies agreed within 0.13 meV per atom in nine of ten, but about one magnetic run in fifty ended in another state."}, "notes": ["A learned potential took the relaxation's first steps, and DFT finished it. No distortion of lower symmetry was looked for, except any that an order of spins or orbitals brings, so the crystal may be unstable against one.", "The hull is built from a list of measured and predicted phases of these elements, in the same method. Most of those were relaxed by a learned potential and then loosely by DFT, which in a few left the potential's cell as it was.", "In our tests the cohesive energies of 22 transition metals missed by 0.4 eV per atom on average, and a compound carries its elements' errors in proportion.", "The states at the Fermi level are averaged over about 0.1 eV.", "A label such as Sr1 counts that element's sites, in the structure's order.", "The formation energy is relative to fcc Sr (ferromagnetic in r²SCAN, unlike the real metal; the moments lower that metal by about 8 meV per Sr atom), hcp Ru and O₂ molecules.", "Our list of phases has no other structure of this formula, so none was compared.", "Without a U, r²SCAN can turn an insulating oxide or halide with moments into a metal.", "The calculation leaves out spin–orbit coupling, which is strong on Ru, and can change or remove the moments, and with them the order and any gap.", "r²SCAN can give a metal moments that are too large, or that the real one lacks, and can choose the wrong order."], "caution": "Some of these results are doubtful; see the notes after them.", "values": {"formation_energy_eV_per_atom": -2.18, "energy_above_hull_meV_per_atom": 0, "cohesive_energy_eV_per_atom": 5.38, "band_gap_eV": 0.0, "states_at_fermi_level_per_eV_per_atom": 0.16, "unenhanced_sommerfeld_coefficient_mJ_per_K2_per_mol_of_atoms": 0.38, "density_g_per_cm3": 6.2, "volume_Å3_per_atom": 12.81, "magnetic_order": "ferromagnetic", "kind_of_order_is_decided_in_this_method": false, "net_moment_μB_per_formula_unit": 6.0, "dimensions_of_bonding": 3, "is_polar": false, "nearest_neighbours_Å": {"Ru–O": 1.97, "Sr–O": 2.46}, "neighbours": {"Sr1": "9 O at 2.46 to 2.90 Å", "Sr2": "12 O at 2.55 to 3.06 Å [SrO₁₂ cuboctahedron]", "Ru1 and Ru2": "6 O at 1.97 to 2.05 Å [RuO₆ octahedron]", "O1 and O4": "2 Ru at 1.97 to 2.05 Å (164 to 180° apart) and 4 Sr at 2.50 to 2.98 Å", "O2": "1 Ru at 2.02 Å and 5 Sr (1 at 2.46 and 4 at 2.76 Å)", "O3": "2 Ru at 1.98 Å (159° apart) and 4 Sr (2 at 2.55 and 2 at 3.06 Å)"}, "shortest_distances_of_other_pairs_Å": {"Sr–Ru": 3.31, "Sr–Sr": 3.82, "Ru–Ru": 3.9}, "lowest_mixture_of_other_formulas": [{"formula": "Sr3Ru2O7", "space_group": "Ccce", "share_of_atoms": 0.706, "formation_energy_eV_per_atom": -2.233, "structure_is_from": "the Materials Project"}, {"formula": "SrRuO3", "space_group": "Pnma", "share_of_atoms": 0.294, "formation_energy_eV_per_atom": -2.052, "structure_is_from": "the Materials Project"}], "energy_above_that_mixture_meV_per_atom": -1}, "measured": ["Measured at an unlisted temperature: a = 28.651 Å, b = 5.526 Å and c = 5.528 Å (Physical Review B 65, 214412, 2002; COD 1531229). The relaxed volume is 0.5% smaller. In the measured cell, the relaxed fractional coordinates put every atom within 0.10 Å of its measured place.", "The measured magnetic order is ferromagnetic, at low temperature (quoted by Perry et al., arXiv:cond-mat/0409074, 2004).", "The measured Curie temperature is 105 K, by magnetisation measurements (quoted by Xing et al., Scientific Reports, 2018).", "A real order can be non-collinear, or repeat over a longer distance than any of the few arrangements that are calculated.", "Measured: volume 12.87 Å³/atom (diffraction)."], "structure": {"cell": {"a": 28.709, "b": 5.509, "c": 5.509}, "sites": [["Sr", "8d", 0.2961, 0, 0], ["Sr", "8d", 0.4303, 0, 0], ["Ru", "4a", 0, 0, 0], ["Ru", "8d", 0.1401, 0, 0], ["O", "8d", 0.0686, 0, 0], ["O", "8d", 0.2103, 0, 0], ["O", "8f", 0, 0.2031, 0.2969], ["O", "16g", 0.1389, 0.2145, 0.7146]], "relaxed_in": "r²SCAN", "before_relaxation": {"source": "a measured one from the Crystallography Open Database", "space_group": "Cmce", "cell": {"a": 28.651, "b": 5.526, "c": 5.528}, "sites": [["Sr", "8d", 0.2962, 0, 0], ["Sr", "8d", 0.4301, 0, 0], ["Ru", "4a", 0, 0, 0], ["Ru", "8d", 0.1402, 0, 0], ["O", "8d", 0.0696, 0, 0], ["O", "8d", 0.213, 0, 0], ["O", "8f", 0, 0.2033, 0.2969], ["O", "16g", 0.1392, 0.2273, 0.7272]]}}, "notes_on_the_results": {"notes": ["Through its 9 O, Sr1 shares faces with 5 Sr and 4 Ru, edges with 4 Sr, and corners with 8 Sr and 1 Ru. Through its 12 O, Sr2 shares faces with 6 Sr and 8 Ru, and corners with 12 Sr. Through its 6 O, Ru1 shares faces with 8 Sr, and corners with 6 Ru (Ru–O–Ru 159 to 180°). Through its 6 O, Ru2 shares faces with 8 Sr, and corners with 1 Sr and 5 Ru (Ru–O–Ru 164 to 180°).", "The relaxed crystal is itself among the listed phases, one from the Materials Project, and the Materials Project or the COD lists a sample in its space group.", "The magnetic order is undecided, since the lowest states are too close to rank with confidence."]}, "run_times": {"relaxation_and_ground_state": ["The learned potential PET-MAD, first guess at the structure, which DFT may not use (34 atoms): 14 s on 4 vCPUs (AMD EPYC).", "r²SCAN single point, 32 runs: from 9 s (34 atoms, 60 k-points, light settings) to 7.2 min (136 atoms, 72 k-points, spin-polarised, light settings) on 16 vCPUs, summing to 42 min.", "r²SCAN single point (136 atoms, 120 k-points, spin-polarised): 9.8 min on 32 vCPUs (Intel Xeon).", "r²SCAN relaxation, 8 runs (spin-polarised): from 43 s (34 atoms, 100 k-points, 6 steps) to 10 min (136 atoms, 30 k-points, 12 steps) on 16 vCPUs, summing to 30 min.", "r²SCAN relaxation (136 atoms, 120 k-points, spin-polarised, 7 steps): 26 min on 32 vCPUs (AMD EPYC).", "r²SCAN single point, 5 runs (spin-polarised, light settings): from 63 s to 5.0 min (both of those: 34 atoms, 60 k-points) on 16 vCPUs (AMD EPYC), summing to 11 min.", "r²SCAN single point with band energies, 2 runs (34 atoms, 480 k-points, spin-polarised): 60 s (bands at 8 k-points) and 1.7 min (bands at 96 k-points) on 16 vCPUs (AMD EPYC).", "Together these used 42 vCPU-hours."]}}